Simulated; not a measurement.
{"formula": "La2Ti2O5Se2", "space_group": "C2/m", "property": "electronic permittivity and Born charges", "method": {"name": "HSE06 perturbation theory, with the ions held, on the structure from r²SCAN", "program": "dft", "known_error": "In our tests of HSE06 on 19 crystals without moments, the electronic permittivity was typically 2% from the measured one, and at worst 35% too low."}, "notes": ["The indices and the reflectance, at normal incidence, hold well below the gap and above the vibrations, and the polarisability is by Clausius and Mossotti's relation. A single permittivity is a mean over directions, and the single index and the reflectance follow from the mean electronic permittivity. The principal indices are listed lowest first, and the birefringence is their spread.", "Tensors have x along a and y in the plane of a and b, and a Born tensor is that of the atom at its site's listed position, with a row for each direction of the field. An element's sites are numbered in the structure's order.", "The structure's stability wasn't tested in HSE06."], "caution": "Some of these results are doubtful; see the notes after them.", "structure": {"cell": {"a": 5.594, "b": 5.588, "c": 12.422, "beta": 102.67}, "sites": [["La", "4i", 0.3429, 0, 0.6853], ["Ti", "4i", 0.0549, 0, 0.1478], ["O", "2a", 0, 0, 0], ["O", "8j", 0.1499, 0.246, 0.8184], ["Se", "4i", 0.2013, 0, 0.4019]], "relaxed_in": "r²SCAN", "starting_structure": "a calculated one from the Alexandria database"}, "values": {"electronic_permittivity": 6.04, "refractive_index": 2.46, "principal_refractive_indices": [2.372, 2.452, 2.549], "birefringence": 0.176, "reflectance_below_the_gap": 0.178, "electronic_polarisability_Å3_per_formula_unit": 28.4, "electronic_permittivity_tensor": [[5.85, 0, -0.38], [0, 6.01, 0], [-0.38, 0, 6.27]], "born_charges_e": [{"site": "La", "mean": 3.86, "tensor": [[4.18, 0, -0.24], [0, 4.19, 0], [-0.03, 0, 3.21]]}, {"site": "Ti", "mean": 6.4, "tensor": [[5.36, 0, -0.74], [0, 5.9, 0], [-1.36, 0, 7.94]]}, {"site": "O1", "mean": -3.73, "tensor": [[-0.9, 0, 0.96], [0, -0.84, 0], [0.76, 0, -9.46]]}, {"site": "O2", "mean": -3.0, "tensor": [[-3.29, -1.37, 0.18], [-1.49, -3.58, 0.37], [0.5, 0.56, -2.13]]}, {"site": "Se", "mean": -2.39, "tensor": [[-2.51, 0, 0.13], [0, -2.51, 0], [0.01, 0, -2.16]]}]}, "ground_state": {"method": "r²SCAN", "program": "dft", "energy_above_hull_meV_per_atom": 42, "magnetic_order": "none"}, "notes_on_the_results": {"notes": ["Where the gap without exact exchange is narrow or closed, as it is here, HSE06's electronic permittivity can be far off.", "The remaining notes are on the crystal's structure and ground state.", "At its size, the gap in r²SCAN is typically 20 to 40% too narrow, by our tests, and can be under half the real one."]}, "run_times": {"this_property": ["HSE06 single point (11 atoms, 48 k-points): 15 s on 16 vCPUs (AMD EPYC).", "HSE06 DFPT permittivity and Born charges with their ground state (11 atoms, 48 k-points, further k-points of its own for the field's response): 1.7 min on 16 vCPUs (AMD EPYC).", "Together these used 31 vCPU-minutes."]}}